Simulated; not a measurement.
{"formula": "Hf3V8Mo", "space_group": "R3m", "property": "magnetic ground state among collinear orders", "method": {"name": "r²SCAN", "program": "dft", "known_error": "On metals of V to Ni other than oxides and halides in our tests, it told rightly whether a magnet has a net moment or is an antiferromagnet in 82 of 96, made strong magnets' net moments 14% too large on average, and gave moments to 13 of 22 that have no magnetic order. Its competing phases and elements may have used any of our builds. Put on one zero, their energies agreed within 0.13 meV per atom in nine of ten, but about one magnetic run in fifty ended in another state."}, "notes": ["The moments are spins alone, and a site's is that within a sphere whose radius is about 0.4 of its atom's shortest bond.", "A label such as Hf1 counts that element's sites, in the structure's order.", "The values with spin–orbit coupling rest on a further run, with no atom moved and the spins started along c. All the others leave it out.", "Moments that are too large can reverse the polarisation's sign, as they do in iron.", "In our tests r²SCAN made most magnetic metals' net moments too large, a few by over half. A weak moment can be several times too large, and even a large one may not be real."], "caution": "Some of these results are doubtful; see the notes after them.", "structure": {"cell": {"a": 5.08, "c": 25.276}, "sites": [["Hf", "3a", 0, 0, 0], ["Hf", "3a", 0, 0, 0.1262], ["Hf", "3a", 0, 0, 0.5041], ["V", "3a", 0, 0, 0.3133], ["V", "3a", 0, 0, 0.8151], ["V", "9b", 0.1647, 0.8353, 0.9003], ["V", "9b", 0.1682, 0.8318, 0.3942], ["Mo", "3a", 0, 0, 0.6271]], "relaxed_in": "r²SCAN", "starting_structure": "a calculated one from the Alexandria database"}, "values": {"magnetic_order": "ferromagnetic", "kind_of_order_is_decided_in_this_method": true, "net_moment_μB_per_formula_unit": 3.32, "magnetisation_T": 0.21, "site_moments_μB": {"Hf1": 0.07, "Hf2": 0.07, "Hf3": 0.04, "V1": 0.03, "V2": 0.88, "V3": 0.14, "V4": 0.24, "Mo": -0.05}, "spin_polarisation_at_fermi_level_percent": -32, "with_spin_orbit": {"sizes_of_spin_moments_μB": {"V": {"from": 0.04, "to": 0.86}}, "net_spin_moment_μB_per_formula_unit": 3.09}, "without_it_on_the_same_k_points": {"sizes_of_spin_moments_μB": {"V": {"from": 0.02, "to": 0.84}}, "net_spin_moment_μB_per_formula_unit": 3.56}, "list_of_orders": [{"order": "parallel spins", "energy_meV_per_magnetic_atom": 0}, {"order": "parallel spins on V2 with V3 and V4 opposed (0.3 to 1.1 μB on V)", "energy_meV_per_magnetic_atom": 5.7}, {"order": "parallel spins on V1 and V2 with V3 and V4 opposed (0.3 to 1.1 μB on V)", "energy_meV_per_magnetic_atom": 5.7}]}, "ground_state": {"method": "r²SCAN", "program": "dft", "energy_above_hull_meV_per_atom": 63}, "notes_on_the_results": {"notes": ["By their coarse meshes of k-points, the list's energies can be several meV off.", "The polarisation is averaged over about 0.1 eV, and is negative since it favours the minority spin.", "This is the lowest state found from 50 collinear starts. The list's distances and energies, per magnetic atom, are from rougher runs with fewer k-points, on the structure relaxed from parallel spins. With the two compared states relaxed and with the full k-points, the best other state lies 9.8 meV per magnetic atom higher. Most of the moment lies outside the spheres of the atoms that count as magnetic, so these energies aren't couplings between those atoms' spins. The list leaves out further states, from +7.2 up. The atoms that count as magnetic here are 1/8 of the V.", "By our own fit to the orders' energies, the couplings compete. So a non-collinear order, which this search leaves out, may be lower."]}}